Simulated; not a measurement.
{"formula": "MgHf2Pt2", "space_group": "P4/mbm", "property": "surface energy and work function", "of": {"face": "(1 0 0)", "terminations": ["Mg, with Pt at 1.02 Å beneath it as cut", "Pt, with Hf at 0.23 Å beneath it as cut"]}, "method": {"name": "r²SCAN on a slab", "program": "dft", "known_error": "In our r²SCAN tests, work functions were 0.2 eV too low on average and up to 0.7 (37 faces of 16 crystals), and five elements' mean surface energies within 21% of measurement; compounds' are untested."}, "notes": ["The surface stress is rough: in our test on one face of a metal, it went from 0.8 to 1.9 N/m with the mesh and the thickness.", "The slab's two sides differ, so its energy and stress are their means, and any pair of numbers is in the order of the terminations.", "The slab is bare and stoichiometric. A learned potential (PET-OMat) chose its cut and starting positions, from which r²SCAN relaxed it, with its middle held. A reconstruction may have been missed, and no other thickness was tried.", "The values leave out spin–orbit coupling."], "structure": {"cell": {"a": 7.583, "c": 3.314}, "sites": [["Mg", "2a", 0, 0, 0], ["Hf", "4h", 0.1642, 0.6642, 0.5], ["Pt", "4g", 0.3661, 0.8661, 0]], "relaxed_in": "r²SCAN", "starting_structure": "a calculated one, made by putting other elements into a structure from the Materials Project or the Crystallography Open Database and relaxing it with the learned potential PET-OMat", "slab": {"atoms": 20, "thickness_A": 15.2, "surface_cell": {"a": 3.31, "b": 7.58, "gamma": 90.0}}}, "values": {"mean_surface_energy_J_per_m2": 1.78, "work_function_eV": [4.02, 4.29], "mean_tensile_surface_stress_averaged_over_directions_N_per_m": 0.9, "outer_atoms_move_out_from_slab_middle_A": [{"Mg": -0.24}, {"Pt": -0.02}]}, "ground_state": {"method": "r²SCAN", "program": "dft", "energy_above_hull_meV_per_atom": 42, "magnetic_order": "none"}, "notes_on_the_results": {"notes": ["The cut breaks 15.9 Hf–Pt (2.81 Å), 15.9 Mg–Hf (3.28 Å), 8.0 Mg–Pt (2.96 Å), 4.0 Hf–Hf (3.52 Å) and 4.0 Pt–Pt (2.87 Å) bonds per nm², for the two new faces together.", "Another cut of this face gives 1.78 J/m²."]}, "run_times": {"this_property": ["The learned potential PET-OMat, first guess at the structure, which DFT may not use (10 atoms): 9 s on 4 vCPUs (AMD EPYC).", "The learned potential PET-OMat, screening and relaxations of candidate slabs, 3 runs (at most 112 atoms): from 35 s (1 face) to 2.6 min (9 faces) on 16 vCPUs, summing to 4.5 min.", "r²SCAN relaxation in a fixed cell, 5 runs (cell with vacuum): from 6.3 min (20 atoms, 55 k-points, 5 steps) to 24 min (50 atoms, 20 k-points, 7 steps) on 16 vCPUs (AMD EPYC), summing to 75 min.", "r²SCAN single point, 9 runs: from 40 s (10 atoms, 1,224 k-points) to 6.4 min (50 atoms, 48 k-points, cell with vacuum) on 16 vCPUs, summing to 28 min.", "Together these used 29 vCPU-hours.", "These runs were for 5 cuts of its faces together."]}}